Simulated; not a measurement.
{"formula": "Zr5Cd3", "space_group": "P4/mmm", "property": "plasma frequency and Fermi velocity", "method": {"name": "r²SCAN", "program": "The DFT code and BoltzTraP2 26.3.1", "known_error": "In our tests on 28 metals, its plasma frequencies missed the measured ones by 13% in the median and were mostly too high, most of all in the magnets Fe and FeSn, at 1.7 and 2.6 times the measured."}, "notes": ["BoltzTraP2 interpolated the bands from 720 irreducible k-points. The sums over the Fermi surface are at 300 K, without spin–orbit coupling. The plasma frequency is Drude's, unscreened. All electrons are taken to have one mean free path λ, which isn't calculated. Correlations that make electrons heavier are left out.", "These are the figures of the magnetic order that is given, and can change much with that order."], "caution": "The crystal's structure or ground state is in some doubt; see the notes after the results.", "structure": {"cell": {"a": 3.128, "c": 18.074}, "sites": [["Zr", "1a", 0, 0, 0], ["Zr", "2g", 0, 0, 0.248], ["Zr", "2h", 0.5, 0.5, 0.3728], ["Cd", "1b", 0, 0, 0.5], ["Cd", "2h", 0.5, 0.5, 0.1214]], "relaxed_in": "r²SCAN", "starting_structure": "a calculated one from the Alexandria database"}, "values": {"plasma_frequency_eV": 3.75, "rms_fermi_velocity_1e5_m_per_s": 3.83, "resistivity_times_mean_free_path_1e-16_ohm_m2": 15.0, "lowest_plasma_frequency_eV": 2.26, "highest_plasma_frequency_eV": 4.3, "resistivity_times_mean_free_path_along_best_axis_1e-16_ohm_m2": 10.9, "resistivity_times_mean_free_path_along_worst_axis_1e-16_ohm_m2": 60.5, "spin_polarisation_of_current_percent": -3}, "ground_state": {"method": "r²SCAN", "program": "dft", "energy_above_hull_meV_per_atom": 0, "magnetic_order": "ferromagnetic", "kind_of_order_is_decided_in_this_method": false}, "notes_on_the_results": {"notes": ["The plasma frequency is 4.30 eV in the ab plane and 2.26 along c, with a root mean square of 3.75.", "The resistivity times λ is 10.9 × 10⁻¹⁶ Ω m² in the ab plane and 60.5 along c, with a harmonic mean of 15.0.", "The mean plasma frequency is 2.62 eV for the majority spin and 2.68 eV for the minority spin, which add in squares. In these sums the two spins have 0.40 and 0.41 states per eV and atom, with root-mean-square velocities of 3.81 and 3.85 × 10⁵ m/s. With one relaxation time, the current's spin polarisation is 3%, in favour of the minority spin.", "The remaining notes are on the crystal's structure and ground state.", "The magnetic order is undecided, since the lowest states are too close to rank with confidence. DFT often gives a metal weak moments that the real one lacks, so this one's may not be real."]}, "run_times": {"this_property": ["r²SCAN single point with band energies, 7 runs (8 atoms, 484 k-points, spin-polarised): from 10 s (bands at 63 k-points) to 21 s (bands at 320 k-points) on 16 vCPUs (AMD EPYC), summing to 1.9 min.", "BoltzTraP2, band interpolation and Boltzmann transport, 4 runs (8 atoms, 16 bands): from 8 s (63 irreducible k-points) to 12 s (720 irreducible k-points) on 4 vCPUs (Intel Xeon), summing to 37 s.", "Together these used 33 vCPU-minutes."]}}